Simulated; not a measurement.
{"step": "Al(CH3CH(CH2)CH3)I* → Al(CH3CH(CH2)CH3)* + I*", "abbreviations": {"CH3CH(CH2)CH3": "isobutyl, C4H9"}, "face": "Al₃Sc(111)", "about": "Part of a network of reactions for the thermal atomic layer deposition of Al3Sc on itself. The slab was cut from the crystal at rev-vdW-DF2's lattice (a = 4.094 Å), and is 7.3 Å thick, with its lowest 50% of atoms held and Al and Sc outermost. In rev-vdW-DF2 it had the lowest surface energy of 9 endings of 5 low-index faces that aren't polar, each in its smallest cell, at chemical potentials midway between those of the film's equilibria with its two neighbouring solids. In rev-vdW-DF2's tests of this slab with Cl, CO and an adatom, a finer k-mesh than the energies' moved an energy of adsorption by up to 0.03 eV (2.3%), a wider cell (where the site was the same) by 0.04 eV (2.8%), and more held layers by 0.11 eV (7.6%), where the percentages are of those energies' mean size.", "method": "Plane-wave PAW DFT in our DFT code. rev-vdW-DF2 made the structures and vibrations, from starts that learned potentials proposed, and r²SCAN+rVV10, optB88-vdW and RPBE are single points on those structures. optB88-vdW is close kin to rev-vdW-DF2, so their agreement shows little, and RPBE has no dispersion, so it binds large fragments too weakly. A star marks what is adsorbed. Each fragment is alone in its cell on a clean face, where a film that grows is crowded and rough. Energies are electronic, with no zero-point energy unless they say so. The slab is Al48Sc16, with its lowest 32 atoms held, in a cell of 1.16 nm² by 25 Å, with a dipole correction. Its k-mesh is 2×2 shifted for structures and 3×3 shifted for energies, which are extrapolated from a Gaussian smearing of 0.2 eV. Each energy had a search for lower electronic states. rev-vdW-DF2's also tested for a magnet, and the other methods have spin only where it found one. Wavenumbers are with the slab held still, so by the reduced mass the stretch of a bond to one of its atoms is too low, by up to about half where that atom is much the lighter. Reactants and products are each at their lowest found, and apart, from runs that aren't among those timed here. Atoms count as bonded within 1.22 times the sum of their covalent radii plus 0.1 Å, and hollows of different stacking aren't told apart.", "search": "The learned potential PET-MAD began 18 scans and 40 guesses with the bonds half made, and refined the lowest, which it also tried at 24 other places. Another learned potential climbed from 32 copies of the lowest tops. DFT tried 4 of the lowest paths, and a lower one may exist. Moves between sites and conformers are taken to be faster than the step. One calculator jumped between all these structures, which is the likely cause of any warning on its trajectory's energy.", "known_errors": ["Against 15 barriers of small molecules on Ru, Rh, Ir and NiAl, derived from measurements (three are those of functionals that match molecular beams, one of them RPBE), the mean absolute error was 0.41 eV (46% of the mean size) in rev-vdW-DF2, 0.50 (55%) in r²SCAN+rVV10, 0.35 (39%) in optB88-vdW and 0.16 (18%) in RPBE. On average rev-vdW-DF2 put the 7 from the gas 0.56 eV (77%) too low, the 5 splittings on the surface 0.29 eV (31%) too low and the 3 recombinations 0.28 eV (22%) too high. In rev-vdW-DF2, 29 differences between them of over 0.2 eV (0.87 on average) were 58% off, and 86% had the right sign. So rev-vdW-DF2 missed our pass mark (0.2 eV and 25%, with differences under 50% off and 85% right in sign). RPBE met it. Trends between faces are barely tested. No measured case had a halogen, a precursor or a large ligand, or was on Mo or a silicide.", "In all 26 whole reactions that were checked against tabulated enthalpies (of metal halides, carbonyls and RuO₄), all four methods put the way from the gaseous precursor to the film too far uphill, by a mean 1.6 to 1.9 eV a molecule (47% to 57% of the mean size). Their spread doesn't show this error, and how it's shared among the steps is unknown.", "A random 162 steps were searched again on PET-MAD alone, about three times as hard and from another seed. In rev-vdW-DF2 its top was over 0.1 eV lower (about 14% of a typical barrier) in 24, and that much higher in 11. Only 10 of the lower ones were converged saddles that lead to the products, and those were at most 0.5 eV lower.", "As a test of the program alone, VASP made r²SCAN+rVV10 single points on the same structures for 1099 steps of smaller fragments without spin. Its barriers differed from our DFT code's by a mean 0.004 eV (0.6% of their mean size), and by at most 0.03."], "outcome": "The top is a saddle that was converged on DFT's forces, with a negative curvature along its mode. DFT relaxations from its two sides gave the structures before and after it. Those could stop at 0.05 eV/Å, so either may be a shelf and no true minimum.", "top_above_the_reactants_eV": {"rev-vdW-DF2": 0.08, "r²SCAN+rVV10": 0.05, "optB88-vdW": 0.06, "RPBE": 0.1, "range": "0.05 eV, of values near zero (0.03 eV without RPBE)"}, "reaction_energy_eV": {"rev-vdW-DF2": -0.07, "r²SCAN+rVV10": -0.13, "optB88-vdW": -0.06, "RPBE": -0.1, "range": "0.07 eV, of values near zero (0.07 eV without RPBE)", "signs": "agree"}, "rates": {"about": "By transition-state theory, at kT/h over the highest in free energy of the top and the two sides, with no tunnelling, diffusion or count of equivalent paths. Where two fragments meet, a constant is per site, and is to be multiplied by both coverages. The adsorbate's atoms vibrate harmonically on a rigid slab, with imaginary modes and those under 50 cm⁻¹ raised to that, which understates the entropy of what is loosely bound.", "°C": [200, 300, 400], "forward": {"rev-vdW-DF2_zero_point_change_to_the_top_eV": -0.01, "rev-vdW-DF2_prefactor_over_the_top_at_300_°C_per_s": "3.6e+12", "log10_rate_constant_per_s": {"rev-vdW-DF2": [11.8, 11.9, 12.0], "r²SCAN+rVV10": [12.0, 12.1, 12.2], "optB88-vdW": [11.9, 12.1, 12.1], "RPBE": [11.5, 11.7, 11.8], "range": [0.5, 0.4, 0.4], "range_without_RPBE": [0.2, 0.2, 0.2]}}, "backward": {"rev-vdW-DF2_zero_point_change_to_the_top_eV": -0.01, "rev-vdW-DF2_prefactor_over_the_top_at_300_°C_per_s": "1.9e+12", "log10_rate_constant_per_s": {"rev-vdW-DF2": [10.8, 11.0, 11.2], "r²SCAN+rVV10": [10.4, 10.7, 11.0], "optB88-vdW": [11.0, 11.3, 11.4], "RPBE": [10.2, 10.6, 10.9], "range": [0.8, 0.7, 0.5], "range_without_RPBE": [0.6, 0.6, 0.4]}}}, "in_rev-vdW-DF2": {"apart": {"Al(CH3CH(CH2)CH3)I*": "Al to 2 Al and 1 Sc; I to 1 Sc", "Al(CH3CH(CH2)CH3)*": "Al to 3 Al", "I*": "I to 2 Al and 1 Sc"}, "along_the_path": {"before": {"eV_against_the_top_on_the_structures_mesh": -0.08, "parting_Al1–I15_Å": 2.72, "bonded": "Al to 2 Al and 1 Sc; I to 1 Sc"}, "top": {"eV_against_the_top_on_the_structures_mesh": 0.0, "parting_Al1–I15_Å": 3.34, "bonded": "Al to 3 Al and 1 Sc; I to 1 Sc"}, "after": {"eV_against_the_top_on_the_structures_mesh": -0.17, "parting_Al1–I15_Å": 4.51, "bonded": "Al to 3 Al; I to 2 Al and 1 Sc"}}, "at_the_top": {"bonds_to_the_slab_Å": {"Al1–Al(s)": [2.58, 2.59, 2.82], "Al1–Sc(s)": [3.41], "I15–Sc(s)": [2.81]}, "own_bonds_Å": {"Al1–C2": 1.99, "C2–C5": 1.54, "C5–C7": 1.53, "C5–C11": 1.53}, "bader_charge_e": -0.42, "bader_charges_e": {"Al1": 0.88, "C2": -0.66, "C5": 0.09, "C7": 0.01, "C11": 0.02, "I15": -0.6}, "work_function_eV": {"clean": 4.43, "with_it": 4.37}, "d_band_centre_of_the_bonded_atoms_when_clean_eV": 1.95, "largest_move_of_a_slab_atom_Å": 0.27, "wavenumbers_cm-1": "45i 16 47 48 64 74 98 107 126 189 216 240 268 341 371 478 579 649 779 910 932 939 989 1003 1137 1167 1176 1276 1305 1315 1361 1385 1410 1423 1437 1447 2787 2876 2914 2915 2964 2969 2979 3008 3013", "structure_Å": "Al1 0.00 0.00 1.78; C2 -0.30 -0.73 3.62; H3 0.24 -0.08 4.32; H4 0.21 -1.71 3.63; C5 -1.77 -0.89 4.06; H6 -1.75 -1.33 5.08; C7 -2.56 -1.86 3.18; H8 -2.78 -1.35 2.21; H9 -3.54 -2.10 3.62; H10 -2.02 -2.80 2.99; C11 -2.48 0.46 4.16; H12 -3.52 0.34 4.53; H13 -2.54 0.94 3.17; H14 -1.96 1.15 4.83; I15 0.45 3.14 2.85; Sc(s) 0.05 2.95 0.07; Al(s) 0.05 -2.09 -0.10; Al(s) -1.56 0.55 -0.20; Al(s) 1.63 0.51 -0.16"}}, "run_times": ["a search for a fragment's poses with the learned potential PET-MAD (79 atoms): 951 s on 16 vCPUs (Intel Xeon).", "a search for a step's saddles with the learned potential PET-MAD (79 atoms): 835 s on 16 vCPUs (Intel Xeon).", "rev-vdW-DF2 search for a saddle and its ends in our DFT code, with the learned potential PET-MAD choosing the steps, 2 runs (79 atoms): 267 to 896 s each on 16 vCPUs (AMD EPYC, Intel Xeon).", "rev-vdW-DF2 relaxation of a slab in our DFT code (64 atoms): 17 s on 16 vCPUs (AMD EPYC).", "rev-vdW-DF2 single point on a slab in our DFT code, with a search for lower electronic states, 3 runs (64 to 79 atoms): 14 to 534 s each on 16 vCPUs (AMD EPYC, Intel Xeon).", "r²SCAN+rVV10 single point on a slab in our DFT code, with a search for lower electronic states, 2 runs (64 to 79 atoms): 59 to 166 s each on 16 vCPUs (AMD EPYC).", "optB88-vdW single point on a slab in our DFT code, with a search for lower electronic states, 2 runs (64 to 79 atoms): 23 to 39 s each on 16 vCPUs (AMD EPYC).", "RPBE single point on a slab in our DFT code, with a search for lower electronic states, 2 runs (64 to 79 atoms): 12 to 22 s each on 16 vCPUs (AMD EPYC).", "searches for saddles and their ends with a learned potential, and not DFT (79 atoms): 14 s on one shared H100.", "rev-vdW-DF2 force constants of an adsorbate by finite differences in our DFT code, 3 runs (79 atoms): 447 to 622 s each on 16 vCPUs (AMD EPYC, Intel Xeon)."]}